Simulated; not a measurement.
{"material": "amorphous La₀.₆Mg₀.₄O₁.₃ on GaN", "family": "amorphous insulators on GaN and silicon carbide", "design": {"channel": "GaN", "host": "La", "guest": "Mg", "share": 0.4, "nitrogen": 0}, "what": "one cell of amorphous La₀.₆Mg₀.₄O₁.₃", "formula": "La26Mg17O56", "method": "Quenched from the melt with the learned potential PET-MAD, which also gave the vibrations, and relaxed with its cell in r²SCAN (our DFT code). The gap with vibrations is from one snapshot, so its difference from the gap at rest is noisy. A gap is at Γ. It passes over one filled level for every 20 anions, and up to as many empty ones that are spread over fewer than ten atoms. The optical permittivity is from r²SCAN in VASP.", "check_against_measurements": {"summary": "Barriers for holes were compared with 18 photoemission values from three groups, mostly of simple oxides on GaN. A change of insulator within one group's values was 0.63 eV off, against 1.03 eV for predicting no change, but among the metal oxides alone it was hardly better than predicting no change. Barriers for electrons failed the same check (1.6 eV off, no better than no change), and oxynitrides, the interface's own dipole and the other properties are unchecked.", "properties": {"barrier for holes": {"bar": "missed, with an error in a change of 0.63 eV, where 0.5 was allowed and predicting no change gives 1.03", "least_change_taken_as_resolved": "0.65 eV"}}, "failed": {"barrier for electrons": "an error in a change of 1.63 eV, against a bar of 0.50 and 1.60 for predicting no change"}}, "known_limit": "Against 12 measured cases on GaN and SiC, ten of this method's conduction edges were within about 0.8 eV, as often high as low. MgO's was about 3 eV too low, and that of an oxide of Al and Ti 1.5 eV too high. So a change in the barrier for electrons between insulators was no better than predicting none.", "caveats": ["By our own rule, a cell is partly crystallised if its cations' strongest Bragg peak is over half a perfect crystal's. Glassy ones have 0.15 to 0.4 of it, and some lie between.", "The hybrid's gaps of these glasses can miss those of real films by about 2 eV either way. Silica's is 9.9 eV against a measured 8.9 (Afanas'ev and Stesmans, 2000), and MgO's barriers on GaN are 2.3 eV for holes and 0.1 for electrons, against a measured 1.2 and 2.8 (Supardan and colleagues, 2019)."], "quench_ps": 13.8, "partly_crystallised": false, "density_g_cm3": 5.265, "optical_permittivity_zz": 3.812, "gap_ev": {"r2scan": 3.783, "hse06": 4.752, "dielectric_dependent_pbe0": 5.59, "dielectric_dependent_pbe0_with_vibrations": 5.301}, "cations": {"La": {"anions_around": 6.308, "median_bond_angstrom": 2.464}, "Mg": {"anions_around": 4.353, "median_bond_angstrom": 1.989}}, "largest_force_left_ev_angstrom": 0.036, "structure_from_learned_potential": {"lattice_angstrom": [[11.576, 0.0, 0.0], [0.0, 11.576, 0.0], [0.0, 0.0, 11.576]], "sites_fractional": [["O", 0.9615, 0.4334, 0.2526], ["La", 0.1364, 0.5473, 0.2397], ["La", 0.5182, 0.0624, 0.7563], ["La", 0.7318, 0.8406, 0.8399], ["O", 0.7087, 0.1282, 0.6856], ["O", 0.1969, 0.1357, 0.4652], ["Mg", 0.8371, 0.4704, 0.1426], ["La", 0.2403, 0.8008, 0.548], ["La", 0.6709, 0.6067, 0.4055], ["Mg", 0.0116, 0.0662, 0.4245], ["O", 0.6536, 0.0082, 0.9093], ["O", 0.4504, 0.1953, 0.6172], ["La", 0.1967, 0.9904, 0.2665], ["La", 0.6289, 0.3106, 0.6012], ["O", 0.5511, 0.222, 0.907], ["O", 0.3127, 0.3875, 0.8562], ["O", 0.2405, 0.3712, 0.3225], ["O", 0.5313, 0.9632, 0.5662], ["La", 0.9242, 0.2663, 0.6442], ["O", 0.01, 0.7444, 0.6086], ["La", 0.4447, 0.8135, 0.9576], ["La", 0.1134, 0.5363, 0.6224], ["O", 0.6218, 0.7338, 0.9907], ["O", 0.8431, 0.8585, 0.0185], ["O", 0.0591, 0.6389, 0.0719], ["Mg", 0.0598, 0.7782, 0.7859], ["O", 0.535, 0.5179, 0.9248], ["Mg", 0.1759, 0.3034, 0.4608], ["O", 0.0469, 0.611, 0.8094], ["La", 0.0168, 0.2574, 0.1112], ["O", 0.7067, 0.1354, 0.147], ["O", 0.8634, 0.5876, 0.4765], ["Mg", 0.1631, 0.0845, 0.6242], ["O", 0.7847, 0.3458, 0.7667], ["Mg", 0.844, 0.6838, 0.6252], ["O", 0.0329, 0.3769, 0.5138], ["O", 0.3615, 0.5685, 0.2444], ["La", 0.5202, 0.085, 0.0804], ["O", 0.5669, 0.4258, 0.4343], ["Mg", 0.5634, 0.8032, 0.5946], ["O", 0.7681, 0.6311, 0.7732], ["Mg", 0.3412, 0.3061, 0.69], ["La", 0.3759, 0.4965, 0.4348], ["O", 0.8694, 0.9725, 0.3824], ["Mg", 0.9541, 0.9447, 0.9295], ["O", 0.5274, 0.7971, 0.763], ["La", 0.6683, 0.2864, 0.2952], ["O", 0.3383, 0.897, 0.3939], ["O", 0.2669, 0.6536, 0.715], ["La", 0.9606, 0.7782, 0.3839], ["O", 0.5749, 0.6888, 0.252], ["O", 0.1623, 0.417, 0.0822], ["Mg", 0.4827, 0.369, 0.8726], ["O", 0.611, 0.1477, 0.424], ["O", 0.918, 0.891, 0.7738], ["O", 0.3103, 0.6841, 0.0318], ["O", 0.4071, 0.006, 0.9153], ["O", 0.0981, 0.8572, 0.9366], ["O", 0.2309, 0.172, 0.7502], ["La", 0.5309, 0.5261, 0.1315], ["O", 0.5081, 0.329, 0.1609], ["O", 0.5358, 0.8945, 0.1383], ["O", 0.1649, 0.9268, 0.6984], ["O", 0.1126, 0.7938, 0.244], ["O", 0.0221, 0.1071, 0.254], ["La", 0.7538, 0.1941, 0.915], ["La", 0.4199, 0.0895, 0.4457], ["La", 0.3118, 0.2941, 0.1563], ["Mg", 0.6717, 0.7819, 0.1449], ["O", 0.1963, 0.6257, 0.4515], ["La", 0.8999, 0.4836, 0.8665], ["Mg", 0.6796, 0.5988, 0.9155], ["O", 0.8582, 0.3444, 0.0264], ["La", 0.1989, 0.5524, 0.9311], ["O", 0.7305, 0.7976, 0.5613], ["La", 0.3943, 0.7782, 0.2436], ["O", 0.7035, 0.4797, 0.2419], ["La", 0.215, 0.0206, 0.9037], ["Mg", 0.0026, 0.9191, 0.627], ["O", 0.0904, 0.9147, 0.4592], ["La", 0.8489, 0.9983, 0.1777], ["O", 0.8082, 0.5843, 0.025], ["O", 0.0486, 0.3648, 0.7896], ["O", 0.9303, 0.0952, 0.0005], ["O", 0.7997, 0.3121, 0.4745], ["O", 0.9852, 0.0848, 0.5923], ["O", 0.4885, 0.6626, 0.5326], ["Mg", 0.1613, 0.7822, 0.0763], ["O", 0.4911, 0.4097, 0.7045], ["O", 0.3674, 0.1172, 0.2374], ["O", 0.2802, 0.9076, 0.1047], ["La", 0.7288, 0.012, 0.5214], ["Mg", 0.9076, 0.4308, 0.4151], ["La", 0.4539, 0.5991, 0.7293], ["O", 0.8238, 0.7708, 0.2304], ["Mg", 0.1788, 0.2851, 0.864], ["O", 0.1851, 0.1891, 0.0099], ["O", 0.2659, 0.3998, 0.5728], ["Mg", 0.9045, 0.7132, 0.0826]]}, "structure_after_r2scan": {"lattice_angstrom": [[11.849, 0.13, -0.461], [0.13, 11.818, 0.021], [-0.461, 0.021, 11.103]], "sites_fractional": [["O", 0.9845, 0.4175, 0.2434], ["La", 0.1449, 0.5326, 0.2429], ["La", 0.5056, 0.0601, 0.7647], ["La", 0.7101, 0.8372, 0.8417], ["O", 0.6945, 0.1093, 0.7103], ["O", 0.2208, 0.1457, 0.4535], ["Mg", 0.8454, 0.4587, 0.1437], ["La", 0.2416, 0.801, 0.5474], ["La", 0.6991, 0.5914, 0.4318], ["Mg", 0.9865, 0.0657, 0.4148], ["O", 0.6286, 0.9847, 0.937], ["O", 0.4444, 0.1987, 0.6214], ["La", 0.1894, 0.0002, 0.2717], ["La", 0.6308, 0.2983, 0.6117], ["O", 0.5524, 0.2111, 0.9058], ["O", 0.3253, 0.3879, 0.8639], ["O", 0.2589, 0.3698, 0.3185], ["O", 0.5339, 0.955, 0.5763], ["La", 0.9443, 0.2712, 0.6425], ["O", 0.0183, 0.7661, 0.5995], ["La", 0.4407, 0.8192, 0.9777], ["La", 0.0896, 0.5455, 0.5994], ["O", 0.6174, 0.7255, 0.0098], ["O", 0.8547, 0.8492, 0.9923], ["O", 0.0744, 0.6525, 0.0799], ["Mg", 0.0999, 0.768, 0.7686], ["O", 0.5661, 0.498, 0.931], ["Mg", 0.1849, 0.3089, 0.455], ["O", 0.0147, 0.6259, 0.79], ["La", 0.0187, 0.2559, 0.1051], ["O", 0.7192, 0.1389, 0.1453], ["O", 0.8946, 0.5782, 0.491], ["Mg", 0.1717, 0.0877, 0.6033], ["O", 0.791, 0.3337, 0.7565], ["Mg", 0.8644, 0.7196, 0.6632], ["O", 0.0397, 0.3694, 0.5028], ["O", 0.3533, 0.5835, 0.2492], ["La", 0.5347, 0.0782, 0.0927], ["O", 0.5786, 0.4286, 0.4444], ["Mg", 0.5448, 0.7906, 0.5986], ["O", 0.7626, 0.6425, 0.7859], ["Mg", 0.3406, 0.3146, 0.6884], ["La", 0.3939, 0.4928, 0.4466], ["O", 0.8599, 0.9625, 0.3951], ["Mg", 0.9468, 0.9365, 0.8938], ["O", 0.5072, 0.782, 0.7718], ["La", 0.6743, 0.2839, 0.3], ["O", 0.331, 0.9099, 0.4055], ["O", 0.2344, 0.6666, 0.7234], ["La", 0.9697, 0.7788, 0.3795], ["O", 0.5865, 0.6659, 0.271], ["O", 0.1635, 0.4155, 0.0653], ["Mg", 0.4945, 0.3617, 0.8776], ["O", 0.6142, 0.1499, 0.4355], ["O", 0.88, 0.8968, 0.7287], ["O", 0.3645, 0.6351, 0.9663], ["O", 0.3904, 0.0074, 0.9262], ["O", 0.0988, 0.864, 0.9141], ["O", 0.22, 0.1857, 0.7405], ["La", 0.5062, 0.5373, 0.1221], ["O", 0.5088, 0.3429, 0.1605], ["O", 0.5398, 0.8893, 0.1726], ["O", 0.1738, 0.9362, 0.6925], ["O", 0.0409, 0.8739, 0.1984], ["O", 0.0093, 0.1156, 0.252], ["La", 0.7542, 0.1893, 0.9156], ["La", 0.4256, 0.0925, 0.4423], ["La", 0.3205, 0.2915, 0.1456], ["Mg", 0.6656, 0.7726, 0.1731], ["O", 0.1524, 0.6538, 0.4247], ["La", 0.8892, 0.486, 0.8552], ["Mg", 0.6863, 0.6011, 0.9324], ["O", 0.858, 0.3403, 0.018], ["La", 0.1815, 0.5553, 0.9248], ["O", 0.7094, 0.7739, 0.5631], ["La", 0.4133, 0.7769, 0.288], ["O", 0.7567, 0.4608, 0.2811], ["La", 0.2041, 0.0321, 0.8888], ["Mg", 0.0066, 0.9309, 0.6184], ["O", 0.0955, 0.9314, 0.4465], ["La", 0.863, 0.9835, 0.1617], ["O", 0.8277, 0.578, 0.0299], ["O", 0.0588, 0.392, 0.7934], ["O", 0.9284, 0.0851, 0.9749], ["O", 0.8075, 0.3066, 0.4821], ["O", 0.9994, 0.0942, 0.5878], ["O", 0.4347, 0.682, 0.5234], ["Mg", 0.1326, 0.805, 0.0789], ["O", 0.4887, 0.4156, 0.6986], ["O", 0.3718, 0.1166, 0.2269], ["O", 0.2835, 0.8541, 0.1343], ["La", 0.7257, 0.9915, 0.5421], ["Mg", 0.905, 0.4214, 0.3978], ["La", 0.4275, 0.5925, 0.7644], ["O", 0.8255, 0.7665, 0.2257], ["Mg", 0.1863, 0.2984, 0.8653], ["O", 0.1817, 0.1906, 0.0067], ["O", 0.2629, 0.4207, 0.5713], ["Mg", 0.9073, 0.7133, 0.0813]]}, "run_times": ["r²SCAN and HSE06 on the channel's crystal in our DFT code (4 atoms): 11 s on 16 vCPUs (Intel Xeon).", "melt, quench and vibrations of the glass with PET-MAD, 6 runs (99 atoms): 1,630 to 2,164 s each on 4 vCPUs (AMD EPYC).", "r²SCAN relaxation of the glass in our DFT code, 6 runs (99 atoms): 138 to 864 s each on 16 vCPUs (AMD EPYC, Intel Xeon).", "levels of the glass in our DFT code, once with HSE06 and twice with dielectric-dependent PBE0, 6 runs (99 atoms): 284 to 482 s each on 16 vCPUs (AMD EPYC, Intel Xeon).", "melt and quench of the insulator on the channel with PET-MAD, 10 runs (285 atoms): 633 to 2,396 s each on 16 vCPUs (AMD EPYC, Intel Xeon).", "r²SCAN relaxation of the stack in our DFT code, 10 runs (375 atoms): 370 to 866 s each on 16 vCPUs (AMD EPYC, Intel Xeon)."]}